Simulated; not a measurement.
{"material": "amorphous SiO₂/largely crystalline HfO₂ with an oxide layer of 50% Dy and 50% Zr, at 3.6×10¹⁴ cations/cm²", "family": "thinner and thicker dipole layers between amorphous silica and largely crystalline hafnia", "design": {"dopant": "Dy", "codopant": "Zr", "share": 50, "cations": 4}, "added_cations_1e14_per_cm2": {"Dy": 1.81, "Zr": 1.81}, "method": "Learned potentials made this structure. NEP89 quenched the two films, and PET-MAD relaxed them, and then, with every mass set to 25 u, melted the middle of the stack at 5000 K, held it at 3200 K for 4.5 ps, cooled it to 1400 K in 9 ps and then to 100 K, and relaxed it. r²SCAN in our DFT code at 500 eV (PAW, Γ point, dipole correction) then relaxed it for up to 12 steps, towards 0.12 eV/Å. Atoms tagged 0 stayed where the potentials put them, and those tagged 2 moved as one body. The undoped stacks' and crystalline oxides' values were calculated beforehand in our DFT code, with the same PAW files. A threshold shift is the vacuum step of a blank, which is the same stack with a layer of HfO₂, less this stack's. The learned potential is poor for open 4f shells, so it melted Y in place of Dy, and only the DFT relaxation tells the two apart. There Dy is trivalent, with its 4f electrons held in the core, so their levels are left out of the gap. The blank's layer has as many cations as this one. What HSE06 adds to the blank is taken from a blank with eight. No cell was tested for whether bonds still join the silica to the hafnia.", "check_against_measurements": "At this dose the method failed its check. With La, Al and Y, mean shifts from the blank were 0.165 V off, where predicting no shift gives 0.166, though the three came out in the measured order. From the stack with no layer, which wasn't the check's zero, they were 0.05 V off. The measured values were interpolated or scaled from other doses, and the other elements and quantities are unchecked at this one. Measured with Dy alone, in other stacks: about −0.25 V from a 1 nm cap, of which an unknown share reached the interface (Van Elshocht et al., Journal of Vacuum Science and Technology B 27, 209, 2009). No measured shift was compared for Zr.", "limits": "There is no silicon channel, gate metal or fixed charge, and the layer was put at the interface by hand. The potentials have no explicit long-range electrostatics. PET-MAD's energies favour large dipoles more than r²SCAN's do, so it probably exaggerates differences between layers. The slab's free faces can set its gap. The melt's height is fixed by an assumed volume for each oxide, which the added thickness mostly repeats.", "note": "This is one small glass. Its step scatters from glass to glass by 0.6 to 1.2 V, depending on the layer, so only the mean of many is a prediction. A state's shares are as our DFT code divides it among the atoms, and another division would give other shares.", "caution": "Some of these results are doubtful; see the notes after them.", "zero_of_the_shifts": "The blank only adds HfO₂ to HfO₂, which should shift nothing, yet its vacuum step lies 0.21 ± 0.05 V from that of the stack with no layer, for an unknown cause. So the zero of these shifts is unsure by about that much, and those from the blank were mostly more negative than the measured ones. This layer's mean shift is negative from the blank and positive from the stack with no layer, so the calculation doesn't show which way it moves a threshold.", "threshold_shift_of_all_cells_V": {"mean": -0.064, "standard_error": 0.065, "cells": 128, "mean_from_the_stack_with_no_layer": 0.15}, "r2SCAN": {"vacuum_step_hafnia_less_silica_eV": -1.335, "slab_gap_eV": 4.135, "highest_filled_state_shares": {"O": 0.94, "Si": 0.02, "Hf": 0.03, "Dy": 0.0, "Zr": 0.01}, "lowest_empty_state_shares": {"O": 0.39, "Si": 0.0, "Hf": 0.61, "Dy": 0.0, "Zr": 0.0}, "threshold_shift_V": -0.094, "largest_force_left_eV_per_angstrom": 0.113, "dopants": {"Dy": {"effective_coordination_number": 5.64, "oxygen_bond_angstrom": 2.272, "share_of_its_oxygens_on_Si": 0.27, "share_of_its_oxygens_on_Hf": 0.73}, "Zr": {"effective_coordination_number": 4.12, "oxygen_bond_angstrom": 2.021, "share_of_its_oxygens_on_Si": 0.56, "share_of_its_oxygens_on_Hf": 0.33}}, "Si_O_Si_bridges": 41, "oxygens_on_one_Si": 13, "O_O_bonds": 0}, "structure_from_the_learned_potentials": {"cell_angstrom": [10.5, 10.5, 28.0], "elements": "O O O O O Si Si O O O O O O O Si O O Si O O O Si Si Si Si O O Si O O O Si O Si O O O O O O O Si O O O Si O Si O O Si Si O O Si O Si O O Si Si O O O Si O Si O O Si O Si O O O O Hf Hf O Hf Hf O O O O O O O O Hf O O Hf Hf O Hf O Hf Hf O O O Hf O Hf Hf O Hf O Hf O O O O Hf O Hf Hf O Hf O Hf O Hf O O O O O O O O O O O O O O O Hf Hf Hf O O O O O O Dy Dy O O Zr O Zr", "tags": "00010000110000011110000101110100111110010010011010111110110100111001111021121221221111122221212221111121122211212212122211121112221211222121211211111111111", "positions_angstrom": [[8.595, 2.858, 5.293], [7.49, 2.323, 7.603], [4.572, 2.184, 7.888], [6.176, 1.959, 12.932], [8.938, 7.068, 8.544], [7.246, 3.088, 6.194], [4.482, 1.883, 6.298], [7.182, 4.684, 6.477], [7.29, 4.243, 12.152], [3.11, 1.045, 9.619], [0.291, 10.341, 7.958], [3.583, 8.041, 5.841], [9.866, 8.601, 6.251], [5.073, 6.066, 6.405], [10.054, 2.414, 5.895], [9.996, 4.739, 11.615], [9.858, 5.182, 14.682], [3.944, 2.518, 9.403], [3.353, 4.101, 9.661], [5.875, 2.416, 5.614], [7.478, 7.368, 6.443], [3.532, 6.531, 6.445], [8.811, 2.454, 8.525], [5.697, 8.563, 11.121], [6.568, 6.095, 6.98], [8.607, 3.598, 9.691], [2.004, 9.137, 10.377], [0.02, 6.553, 15.178], [2.935, 6.519, 7.966], [10.159, 7.819, 14.27], [10.207, 0.818, 5.557], [3.209, 9.513, 6.429], [4.476, 3.958, 13.036], [9.169, 7.733, 13.008], [8.118, 6.087, 18.658], [0.91, 10.113, 12.552], [9.004, 1.136, 9.424], [2.65, 5.409, 5.632], [6.499, 6.269, 8.601], [4.992, 2.501, 10.66], [4.184, 0.282, 6.053], [2.167, 3.931, 6.172], [1.33, 5.886, 10.004], [8.343, 9.506, 8.07], [10.048, 2.59, 7.505], [7.618, 6.972, 9.512], [3.513, 1.583, 12.636], [9.527, 10.202, 8.967], [8.126, 6.005, 10.614], [0.786, 3.398, 5.469], [4.808, 2.527, 12.284], [0.685, 9.159, 11.29], [9.925, 9.44, 10.326], [4.536, 9.231, 10.205], [0.704, 5.788, 11.52], [2.064, 4.099, 7.807], [3.215, 9.892, 9.553], [0.074, 7.497, 11.803], [1.741, 9.798, 5.833], [8.449, 4.506, 11.06], [8.673, 8.107, 7.275], [3.147, 9.31, 8.031], [1.786, 5.396, 12.632], [5.438, 7.194, 11.95], [6.89, 9.502, 13.507], [3.262, 2.797, 5.768], [2.335, 5.307, 8.878], [6.996, 8.314, 10.149], [7.236, 0.286, 14.48], [7.356, 1.862, 14.01], [8.083, 6.622, 13.032], [0.245, 10.005, 6.367], [4.115, 2.692, 22.64], [5.302, 2.658, 19.061], [7.137, 2.716, 15.376], [1.674, 2.691, 22.701], [9.393, 1.104, 18.473], [2.823, 4.441, 22.275], [9.323, 7.94, 20.686], [1.562, 6.074, 17.426], [0.234, 6.19, 21.176], [9.364, 9.696, 22.637], [5.376, 6.237, 19.002], [5.571, 4.404, 17.199], [7.739, 8.172, 17.309], [4.834, 9.677, 18.864], [2.86, 6.044, 18.931], [9.363, 2.695, 22.639], [6.922, 2.693, 22.694], [2.822, 0.94, 22.274], [6.603, 0.943, 20.876], [7.737, 0.713, 17.464], [8.069, 4.442, 22.268], [4.079, 4.426, 18.544], [1.673, 9.689, 22.699], [0.236, 2.692, 21.17], [9.326, 0.949, 20.683], [1.559, 2.684, 17.05], [3.907, 1.057, 18.474], [8.884, 2.324, 13.74], [2.305, 0.834, 17.335], [2.833, 4.522, 16.712], [2.822, 7.939, 22.276], [3.039, 9.945, 14.625], [9.226, 3.445, 15.421], [5.484, 6.193, 21.166], [6.599, 4.443, 20.877], [8.07, 7.942, 22.268], [8.101, 2.747, 18.881], [6.657, 2.625, 17.427], [4.075, 0.943, 20.689], [0.153, 6.2, 19.044], [6.923, 6.193, 22.692], [4.116, 9.695, 22.646], [9.301, 7.792, 18.455], [4.074, 7.947, 20.689], [4.052, 7.772, 18.574], [8.072, 0.943, 22.266], [1.351, 0.942, 20.885], [0.238, 9.69, 21.17], [1.658, 6.311, 15.211], [9.317, 4.409, 18.585], [2.821, 2.862, 18.678], [5.485, 2.692, 21.167], [5.183, 7.698, 16.874], [10.096, 1.95, 16.584], [0.164, 2.67, 19.027], [1.349, 4.443, 20.889], [1.675, 6.19, 22.707], [4.118, 6.193, 22.643], [10.078, 9.682, 18.883], [6.923, 9.693, 22.694], [8.129, 4.296, 16.906], [2.594, 7.878, 17.183], [9.32, 4.448, 20.684], [4.071, 4.446, 20.686], [9.364, 6.192, 22.648], [8.402, 9.138, 12.933], [1.351, 7.937, 20.888], [6.697, 6.166, 17.097], [5.484, 9.693, 21.171], [2.828, 4.704, 14.206], [6.02, 8.657, 14.572], [6.6, 7.944, 20.877], [0.261, 4.41, 17.072], [4.196, 6.087, 14.278], [10.281, 7.088, 16.716], [5.188, 1.189, 16.942], [3.712, 7.966, 15.196], [6.389, 9.752, 16.594], [6.753, 5.872, 15.149], [1.934, 2.703, 14.873], [2.133, 0.821, 13.764], [6.037, 9.768, 12.169], [6.217, 5.748, 13.252]]}, "structure_after_r2SCAN": {"cell_angstrom": [10.5, 10.5, 28.0], "elements": "O O O O O Si Si O O O O O O O Si O O Si O O O Si Si Si Si O O Si O O O Si O Si O O O O O O O Si O O O Si O Si O O Si Si O O Si O Si O O Si Si O O O Si O Si O O Si O Si O O O O Hf Hf O Hf Hf O O O O O O O O Hf O O Hf Hf O Hf O Hf Hf O O O Hf O Hf Hf O Hf O Hf O O O O Hf O Hf Hf O Hf O Hf O Hf O O O O O O O O O O O O O O O Hf Hf Hf O O O O O O Dy Dy O O Zr O Zr", "tags": "00010000110000011110000101110100111110010010011010111110110100111001111021121221221111122221212221111121122211212212122211121112221211222121211211111111111", "positions_angstrom": [[8.595, 2.858, 5.293], [7.49, 2.323, 7.603], [4.572, 2.184, 7.888], [6.464, 1.87, 12.8], [8.938, 7.068, 8.544], [7.246, 3.088, 6.194], [4.482, 1.883, 6.298], [7.182, 4.684, 6.477], [7.506, 4.142, 12.195], [3.155, 1.03, 9.639], [0.291, 10.341, 7.958], [3.583, 8.041, 5.841], [9.866, 8.601, 6.251], [5.073, 6.066, 6.405], [10.054, 2.414, 5.895], [10.121, 4.737, 11.567], [10.229, 5.064, 14.538], [3.982, 2.507, 9.404], [3.354, 4.069, 9.671], [5.875, 2.416, 5.614], [7.478, 7.368, 6.443], [3.532, 6.531, 6.445], [8.811, 2.454, 8.525], [5.79, 8.548, 11.1], [6.568, 6.095, 6.98], [8.688, 3.609, 9.665], [2.084, 9.083, 10.331], [0.388, 6.434, 15.044], [2.935, 6.519, 7.966], [10.414, 7.721, 14.222], [10.207, 0.818, 5.557], [3.209, 9.513, 6.429], [4.662, 3.771, 12.956], [9.403, 7.68, 12.969], [8.63, 5.865, 18.527], [1.026, 10.07, 12.487], [8.994, 1.131, 9.426], [2.65, 5.409, 5.632], [6.499, 6.269, 8.601], [5.132, 2.473, 10.567], [4.184, 0.282, 6.053], [2.167, 3.931, 6.172], [1.36, 5.917, 9.976], [8.343, 9.506, 8.07], [10.048, 2.59, 7.505], [7.637, 6.935, 9.513], [3.82, 1.345, 12.532], [9.527, 10.202, 8.967], [8.097, 5.939, 10.609], [0.786, 3.398, 5.469], [5.047, 2.372, 12.194], [0.769, 9.13, 11.226], [9.989, 9.422, 10.298], [4.613, 9.232, 10.21], [0.853, 5.752, 11.515], [2.064, 4.099, 7.807], [3.286, 9.881, 9.55], [0.229, 7.465, 11.76], [1.741, 9.798, 5.833], [8.579, 4.478, 11.046], [8.673, 8.107, 7.275], [3.147, 9.31, 8.031], [1.986, 5.325, 12.548], [5.562, 7.184, 11.936], [7.142, 9.443, 13.406], [3.262, 2.797, 5.768], [2.335, 5.307, 8.878], [7.073, 8.307, 10.116], [7.511, 0.214, 14.368], [7.687, 1.767, 13.837], [8.319, 6.578, 12.973], [0.245, 10.005, 6.367], [4.686, 2.472, 22.446], [5.818, 2.441, 18.883], [7.568, 2.612, 15.217], [2.244, 2.471, 22.506], [9.898, 0.884, 18.27], [3.394, 4.221, 22.08], [9.894, 7.72, 20.492], [2.036, 5.9, 17.246], [0.805, 5.97, 20.982], [9.934, 9.476, 22.442], [5.892, 6.035, 18.822], [6.068, 4.191, 17.049], [8.187, 7.967, 17.204], [5.366, 9.476, 18.628], [3.366, 5.834, 18.732], [9.934, 2.475, 22.444], [7.492, 2.473, 22.499], [3.393, 0.721, 22.079], [7.174, 0.723, 20.681], [8.216, 0.496, 17.312], [8.64, 4.222, 22.073], [4.58, 4.229, 18.358], [2.244, 9.469, 22.505], [0.807, 2.472, 20.976], [9.896, 0.729, 20.488], [2.015, 2.495, 16.894], [4.399, 0.866, 18.285], [9.231, 2.173, 13.533], [2.783, 0.65, 17.152], [3.287, 4.35, 16.483], [3.393, 7.72, 22.082], [3.235, 9.737, 14.456], [9.665, 3.269, 15.223], [6.055, 5.973, 20.972], [7.169, 4.223, 20.682], [8.64, 7.722, 22.074], [8.634, 2.534, 18.709], [7.164, 2.416, 17.272], [4.646, 0.723, 20.494], [0.675, 5.992, 18.864], [7.493, 5.973, 22.497], [4.686, 9.475, 22.451], [9.771, 7.592, 18.315], [4.645, 7.727, 20.495], [4.537, 7.567, 18.392], [8.643, 0.723, 22.071], [1.922, 0.722, 20.69], [0.809, 9.47, 20.975], [2.025, 6.217, 15.058], [9.831, 4.204, 18.401], [3.335, 2.675, 18.474], [6.056, 2.472, 20.973], [5.631, 7.474, 16.709], [10.535, 1.764, 16.398], [0.708, 2.447, 18.808], [1.92, 4.223, 20.694], [2.246, 5.97, 22.512], [4.689, 5.973, 22.448], [10.595, 9.472, 18.696], [7.494, 9.474, 22.5], [8.617, 4.103, 16.75], [3.044, 7.717, 17.046], [9.891, 4.229, 20.489], [4.642, 4.227, 20.492], [9.934, 5.972, 22.453], [8.651, 9.085, 12.842], [1.922, 7.717, 20.693], [7.177, 5.969, 16.986], [6.055, 9.474, 20.976], [3.123, 4.563, 14.101], [6.337, 8.542, 14.476], [7.171, 7.724, 20.683], [0.741, 4.228, 16.873], [4.523, 5.926, 14.188], [10.711, 6.908, 16.598], [5.663, 1.007, 16.766], [4.118, 7.849, 15.046], [6.815, 9.539, 16.517], [7.118, 5.697, 15.043], [2.234, 2.571, 14.706], [2.379, 0.665, 13.637], [6.228, 9.74, 12.124], [6.481, 5.689, 13.194]]}, "notes_on_the_results": {"known_limit": "Where our DFT code holds a lanthanide's 4f shell in the core, it uses pslibrary's PAW files with an added f projector. That projector was set by agreement with VASP, so a repeat in VASP isn't wholly independent. "}, "run_times": ["melt and quench of 2 cells with the learned potential PET-MAD, 64 runs (155 atoms): 1,913 to 5,503 s each on 4 vCPUs (AMD EPYC, Intel Xeon).", "r²SCAN relaxation in our DFT code, 128 runs (155 atoms): 96 to 713 s each on 16 vCPUs (AMD EPYC, Intel Xeon).", "HSE06 single point in our DFT code, 4 runs (155 atoms): 552 to 812 s each on 16 vCPUs (AMD EPYC)."]}